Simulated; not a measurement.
{"property": "capture of carriers at a defect's level", "host": "β-Ga₂O₃", "formula": "Ga2O3", "space_group": "C2/m", "defect": "an interstitial C", "symbol": "C_i", "level": "(0/-1)", "series": ["Capture at the levels of C_i in β-Ga₂O₃", "Capture at the (0/-1) level of C_i in β-Ga₂O₃, alone and with a neighbouring defect", "Capture at the (0/-1) level of interstitials in β-Ga₂O₃", "Capture at the (0/-1) level of interstitial C, in several hosts"], "method": "Every value is calculated by DFT, and not measured, in our plane-wave PAW DFT code. Each is under its method's name: the screened hybrid HSE06; DD-r²SCAN, which is r²SCAN with a share of 1/ε∞ = 0.265 of unscreened exact exchange; the middle-range hybrid HISS; or plain r²SCAN, whose gap is too narrow. The cell has 170 sites, on r²SCAN's lattice, with one mean-value k-point and smooth cutoffs centred on 510 eV (HSE06 and HISS) and 540 eV (DD-r²SCAN and r²SCAN). Each charge's start came from a search of many sites, shapes and spins in r²SCAN and HSE06. HSE06 relaxed those starts. To find two states that a downhill path joins, one charge's structure is then given the other charge and relaxed. Each method relaxed both states at those spins, and followed each along the line through the minima, with closed shells kept unpolarised. Lower electronic states were searched for at both minima's structures, and not at the other points. The points take a looser SCF tolerance than the default, which moved a test's energy by under 0.2 meV. Where the carrier leaves its orbital on the defect, the difference of the two curves is extended as a straight line. Levels have Kumagai and Oba's correction (Phys. Rev. B 89, 195205), and count from that method's own band edges. The ions beyond the cell are added, as a second vibration that a point charge displaces, to the relaxation energies, Huang–Rhys factors, light, barriers and cross-sections. Cross-sections follow Alkauskas, Yan and Van de Walle (Phys. Rev. B 90, 075202), on each method's anharmonic curves. All take HSE06's electron–phonon coupling with the bands within 26 meV of the edge, uncorrected for the cell's charge, and a point charge's Sommerfeld factor at HSE06's harmonic mean mass. That analysis is by our own code. There is no spin–orbit coupling, dispersion term, vibrational entropy or narrowing of the gap by vibrations.", "lab_check": {"result": "This kind missed most of the marks that were set before it was compared with measurements. Only its levels passed. The figures are HSE06's, mostly for Si, Ge and GaN, and no gate oxide or silicon nitride was checked.", "levels": "Passed in HSE06 and DD-r²SCAN, and missed in the other two. 55 of 57 were found, and missed by 0.13 eV on average (10% of the gap), and by up to 0.67. DD-r²SCAN's missed by 0.13, HISS's by 0.18 and r²SCAN's by 0.28. Differences within a host missed by 0.14 eV, which is 90% of their mean size, though those over 0.2 eV had the right sign in 93% of pairs. The only three in oxides (Ga₂O₃ and ZnO) were all about 0.4 eV too shallow (34 to 71% of their depth). HSE06's gaps of GaN and AlN are 8% too narrow, and the other hybrids' 5 to 16% too wide. Oxides' gaps may be further off.", "relaxation_energies": "Missed. 20 were too large by 0.17 eV on average (53% of the measured mean), as an offset and not a factor, and the other hybrids' were larger still. In GaN about 0.07 eV of that comes from how the measured ones are defined. Changes within a host were good to 28%, and those over 0.1 eV had the right sign in 96% of pairs. Ten phonon energies were 37% too low, largely as they leave out the ions beyond the cell.", "light": "Missed. All 16 energies were too low, by 0.45 eV on average (17%; DD-r²SCAN's missed by 12% and HISS's by 11%) and by up to 1.3 in ZnO, though changes over 0.2 eV within a host all had the right sign. Ten widths in GaN were within 11% on average, but their order was unreliable.", "cross_sections": "Missed badly. 30 of 44 got a value. The 16 that release under three times their relaxation energy were off by a median factor of 10, and by up to 10⁵. The other 14 were off by a median factor of about 6,000, and by up to 10¹⁰ or more, nearly all too low, as were all 7 at attractive centres.", "barriers": "Missed. The cross-sections' own had a value for only 11, which missed by 0.02 eV on average, or as much as their size. Of the 16 classical barriers on the curves, 8 were under 0.1 eV, and the rest were 0.12 to 2.3 eV. So a high barrier or a small cross-section here doesn't show that the real capture is slow."}, "known_error": "A random sample, of 69 levels of 25 defects, was repeated in HSE06 in a cell about twice as large, at one k-point. In gaps over 2 eV the levels moved by 0.3% of the gap on average, the relaxation energies by 1.5% of their mean and the barriers by 5% of theirs. In narrower gaps those were 1.3%, 7% and 27%, the last mostly in a few cases. Cross-sections typically moved under twofold, but at worst by over 10⁵ (in Ge). By the later, fuller set of those repeats, about one in nine distances between the minima, and one in seven Huang–Rhys factors, moved by 10% or more. Searching 26 crossings in all coordinates changed their barriers by about 20% of their mean, and lowered 5 by over 0.1 eV. In a small cell, VASP's HSE06 repeated 172 sums of the two relaxation energies to 0.3% of their mean in the wider gaps, and to 0.5% in the narrower. In one more it ended in another electronic state, and was 55% higher. A barrier that rests on an extended curve is rough. Searching 47 defects again, with three times the random moves, found a state that was over 0.1 eV lower at 5 of their 154 stable charges (3%), all in oxides.", "definitions": "Q is the mass-weighted distance along the straight line from the higher charge's minimum (x = 0) to the lower's (x = 1). A charge's relaxation energy is its energy at the other's structure above its own minimum. Its phonon energy is from the cell's curvature along Q about that minimum, and its Huang–Rhys factor counts the phonons in its relaxation. A barrier on the curves is the least classical energy at which the two states meet, with the carrier at its band's edge. Tunnelling or a crossing off the line can make a real activation energy far lower, and a repulsive centre's field adds to it. Marcus's is (released − λ)²/4λ, for the mean relaxation energy λ, where the two are within twofold. A capture is inverted if it releases more than the final charge's relaxation energy. Light's energies are vertical ones, between the level and that band's edge. They're given where they lie in the gap and both charges keep the carrier on the defect, and don't show that it glows. A width is at half height, for a Gaussian. It takes one vibration along the line for all those in the cell, and so is narrower than they would give wherever soft and stiff ones both take part. A cross-section is for direct capture by many phonons alone, into one final structure, and is the coefficient over √(3kT/m), with the density-of-states mass. It leaves out capture through excited or hydrogen-like states, other vibrations, Auger capture and light, so a real one can be far larger. The carrier is taken to be in its band, though many oxides trap holes by themselves. A host's atom between the sites, with an empty site beside it, has sometimes just swung aside by about 1 Å, with its bonds whole. A small v is a vacancy.", "notes_with_values_in_HSE06_unless_they_name_another_method": ["In this host HSE06 traps a hole with no defect, about 0.24 eV from its band's edge. So a defect binds one only by as much as its level is deeper than that.", "Some of these results are doubtful; see the notes after them."], "band_gap_eV": {"HSE06": 4.21, "DD-r²SCAN": 5.54, "HISS": 5.39, "r²SCAN": 3.02}, "level_above_valence_band_eV": {"HSE06": 3.64, "DD-r²SCAN": 4.37, "HISS": 4.42, "r²SCAN": 2.67}, "distance_between_the_minima_u½Å": {"HSE06": 7.78, "DD-r²SCAN": 7.71, "HISS": 7.69, "r²SCAN": 7.86}, "longest_move_of_an_atom_Å": {"HSE06": 1.33, "DD-r²SCAN": 1.34, "HISS": 1.34, "r²SCAN": 1.33}, "part_of_each_relaxation_energy_from_ions_beyond_the_cell_eV": 0.3, "states": [{"charge": 0, "net_spin_μB": 0, "structure_in_HSE06": "One C lies 0.51 Å from a 3-fold site of O, with 1 O at 1.25 Å and 2 Ga at 1.94 to 1.98 Å. Of the host's other atoms, these have drawn apart: Ga–O from 1.83 to 2.47 Å and O–Ga from 1.94 to 2.83 Å.", "relaxation_energy_eV": {"HSE06": 1.74, "DD-r²SCAN": 1.9, "HISS": 2.01, "r²SCAN": 1.51}, "phonon_energy_meV": {"HSE06": 51, "DD-r²SCAN": 51, "HISS": 52, "r²SCAN": 50}, "Huang_Rhys_factor": {"HSE06": 32.0, "DD-r²SCAN": 35.0, "HISS": 37.0, "r²SCAN": 28.0}}, {"charge": -1, "net_spin_μB": 1, "structure_in_HSE06": "One O lies between the sites, with 1 C at 1.32 Å, 2 Ga at 2.01 to 2.04 Å and 5 O at 2.37 to 2.54 Å. One C lies on a 3-fold site of O, with 1 O at 1.32 Å and 3 Ga at 1.95 to 2.17 Å. Those two atoms are 1.32 Å apart.", "relaxation_is_a_rough_one_from_an_extended_curve_in": "HSE06, DD-r²SCAN, HISS and r²SCAN", "relaxation_energy_eV": {"HSE06": 5.48, "DD-r²SCAN": 5.01, "HISS": 5.21, "r²SCAN": 4.71}, "phonon_energy_meV": {"HSE06": 60, "DD-r²SCAN": 61, "HISS": 62, "r²SCAN": 59}, "Huang_Rhys_factor": {"HSE06": 90.0, "DD-r²SCAN": 80.0, "HISS": 83.0, "r²SCAN": 79.0}}], "electron_capture": {"reaction": "C_i(0) + e⁻ → C_i(-1)", "centre": "neutral", "energy_released_eV": {"HSE06": 0.57, "DD-r²SCAN": 1.17, "HISS": 0.97, "r²SCAN": 0.35}, "barrier_on_the_curves_eV": {"HSE06": 1.92, "DD-r²SCAN": 1.86, "HISS": 1.89, "r²SCAN": 1.92}, "absorbed_light_that_frees_the_carrier_eV": {"HSE06": 2.31, "DD-r²SCAN": 3.07, "HISS": 2.98, "r²SCAN": 1.86}, "direct_multiphonon_cross_section_at_300_K_cm²": {"HSE06": "under 1e-24", "DD-r²SCAN": "under 1e-24", "HISS": "under 1e-24", "r²SCAN": "under 1e-24"}, "in_HSE06": {"coupling_eV_per_u½Å": 0.014, "coupling_taken_at": "C_i(-1)", "Sommerfeld_factor_at_300_K": 1.0}}, "hole_capture": {"reaction": "C_i(-1) + h⁺ → C_i(0)", "centre": "attractive", "energy_released_eV": {"HSE06": 3.64, "DD-r²SCAN": 4.37, "HISS": 4.42, "r²SCAN": 2.67}, "barrier_on_the_curves_eV": {"HSE06": 1.62, "DD-r²SCAN": "over 2.5", "HISS": 2.31, "r²SCAN": 0.68}, "emitted_light_eV": {"HSE06": 1.9, "DD-r²SCAN": 2.47, "HISS": 2.41, "r²SCAN": 1.16}, "its_width_at_0_K_eV": {"HSE06": 0.51, "DD-r²SCAN": 0.53, "HISS": 0.55, "r²SCAN": 0.47}, "doubts_on_the_cross_section": "In HSE06, HISS and r²SCAN the curves cross close to the minimum at which the coupling was taken, where a coupling that is linear in the move vanishes, so the cross-section may be off tenfold or more, mostly by being too small. An attractive centre often captures much faster through its hydrogen-like states.", "direct_multiphonon_cross_section_at_300_K_cm²": {"HSE06": 4.3e-23, "DD-r²SCAN": "under 1e-24", "HISS": "under 1e-24", "r²SCAN": 2.2e-18}, "in_HSE06": {"coupling_eV_per_u½Å": 0.046, "coupling_taken_at": "C_i(-1)", "Sommerfeld_factor_at_300_K": 28.0, "coefficient_at_300_K_cm³_per_s": 2.6e-16, "cross_section_cm²": {"150 K": 2.5e-23, "450 K": 2.1e-22}, "its_activation_energy_near_300_K_eV": 0.07}}, "agreement_between_methods": {"the_level_lies": {"in the gap's upper half": "HSE06, DD-r²SCAN, HISS and r²SCAN"}, "the_lower_barrier_on_the_curves_is": {"the hole's": "HSE06 and r²SCAN", "the electron's": "DD-r²SCAN and HISS"}, "the_electron's_capture_is": {"not inverted": "HSE06, DD-r²SCAN, HISS and r²SCAN"}, "the_hole's_capture_is": {"inverted": "HSE06, DD-r²SCAN, HISS and r²SCAN"}, "range_of_λ_among_the_hybrids_as_percent_of_its_mean": 4}, "atoms_in_HSE06": {"orbital_that_takes_the_carrier": "By Löwdin's projections at x = 0.7 and one k-point, which can make like atoms differ, it has 34% on C1 (mostly p), 24% on O1 (mostly p) and 12% on Ga3 (mostly s), and 3% on the half of the atoms that is furthest from the defect.", "bonds_and_near_distances_that_change_most_Å_from_0_to_-1": ["O1–Ga4 3.435 → 2.014", "Ga3–O1 1.912 → 2.724", "Ga5–O1 2.683 → 2.038", "Ga3–C1 2.733 → 2.169", "O3–Ga7 2.046 → 1.933", "Ga6–O2 1.961 → 1.861"], "columns": "atom | place at x = 0, in Å from the defect's middle | move to x = 1, in Å | moments at x = 0 and 1, in μB | Bader charges likewise", "nearest_atoms": ["C1 | 0.00 0.00 0.00 | 0.17 0.29 0.30 | 0.00 0.34 | 0.23 -0.28", "O1 | 0.40 1.16 0.23 | 1.08 -0.77 0.13 | 0.00 0.25 | -1.27 -1.25", "Ga1 | -0.59 0.23 -1.83 | 0.09 0.20 0.31 | 0.00 0.04 | 1.82 1.75", "Ga2 | -0.36 -1.27 1.48 | -0.04 0.09 0.04 | 0.00 0.03 | 1.88 1.86", "Ga3 | -0.38 2.11 1.70 | -0.01 -0.16 -0.12 | 0.00 0.12 | 2.05 1.93", "O2 | 2.40 -1.08 -0.90 | 0.20 -0.11 -0.10 | 0.00 0.02 | -1.33 -1.33", "O3 | 1.57 -1.13 2.19 | -0.01 -0.08 0.10 | 0.00 0.00 | -1.35 -1.34", "Ga4 | 2.90 -1.11 0.88 | -0.10 0.06 -0.02 | 0.00 0.01 | 1.97 2.02", "Ga5 | 2.88 1.96 0.88 | -0.08 -0.08 -0.06 | 0.00 0.01 | 1.99 2.02", "Ga6 | 2.74 -2.62 -2.07 | 0.06 -0.05 -0.05 | 0.00 0.00 | 2.05 2.05", "Ga7 | 1.39 -2.63 3.57 | -0.01 0.00 0.02 | 0.00 0.00 | 2.05 2.05"]}, "curves_in_HSE06": {"columns": "x | Q in u½Å | the cell's energy in eV above its own minimum, of C_i(0) | of C_i(-1). Brackets mark a point that the curve leaves out, as one charge's electrons are changing their state there or before it, and a dash one that wasn't obtained.", "points": ["-0.36 | -2.82 | 2.557 | –", "-0.26 | -2.00 | 1.375 | (2.441)", "-0.17 | -1.29 | 0.592 | (1.803)", "-0.08 | -0.66 | 0.156 | (1.427)", "0.00 | 0.00 | 0.000 | (1.287)", "0.10 | 0.78 | 0.205 | (1.499)", "0.20 | 1.56 | 0.731 | (2.026)", "0.30 | 2.33 | 1.353 | (2.649)", "0.40 | 3.11 | 1.805 | (3.099)", "0.50 | 3.89 | 1.909 | (3.192)", "0.60 | 4.67 | 1.676 | (2.831)", "0.70 | 5.45 | 1.292 | 1.904", "0.80 | 6.22 | 1.010 | 0.935", "0.90 | 7.00 | 1.029 | 0.249", "1.00 | 7.78 | 1.445 | 0.000", "1.08 | 8.37 | 2.048 | 0.156", "1.15 | 8.93 | 2.871 | 0.616", "1.22 | 9.49 | 3.974 | 1.429", "1.29 | 10.03 | 5.408 | 2.649"]}, "repeats": {"HSE06_in_80_sites_at_one_k_point": {"note": "A relaxation energy is a rough one, from an extended curve.", "level_above_valence_band_eV": 3.57, "distance_u½Å": 7.43, "relaxation_energies_eV": [1.68, 4.96], "barriers_eV": {"electron": 1.92, "hole": 1.39}}, "HSE06_in_340_sites_at_one_k_point": {"note": "A relaxation energy is a rough one, from an extended curve.", "level_above_valence_band_eV": 3.65, "distance_u½Å": 7.82, "relaxation_energies_eV": [1.75, 5.48], "barriers_eV": {"electron": 1.93, "hole": 1.84}, "cross_sections_at_300_K_cm²": {"electron": "under 1e-24", "hole": 8.9e-24}}}, "host_crystal": {"primitive_cell_Å": ["0.0000 3.0398 0.0000", "-1.3888 0.0000 5.6410", "6.1283 -1.5199 0.0022"], "supercell_matrix": [[-2, -2, -1], [-4, 1, 0], [1, -1, -2]], "nearest_image_Å": 12.6, "means_over_directions_in_r²SCAN": {"optical_permittivity": 3.78, "static_permittivity": 11.0, "mean_longitudinal_optical_phonon_meV": 80}, "masses_of_one_band_and_valley_in_HSE06": {"electron": {"density_of_states": 0.27, "harmonic_mean": 0.27}, "hole": {"density_of_states": 3.7, "harmonic_mean": 3.6}}}, "notes_on_the_results": {"notes_with_values_in_HSE06_unless_they_name_another_method": ["This C_i(0) lies 0.02 eV above the lowest that was found at that charge. The level between the two charges' lowest states is at 3.66 eV from the valence band's edge.", "At the other charge's structure C_i(0) has a lower electronic state than the one whose values are given: by 0.29 eV in HSE06 (net spin 2 μB), 0.41 eV in DD-r²SCAN (net spin 2 μB), 0.29 eV in HISS (net spin 2 μB) and 0.32 eV in r²SCAN (net spin 2 μB).", "When the lowest C_i(0) was given an electron, it relaxed to a state 0.58 eV above the lowest C_i(-1).", "In HSE06, DD-r²SCAN, HISS and r²SCAN a curve has a hump between the minima, so the straight line is a poor path, and its barriers, phonon energies and cross-sections may be far off.", "In DD-r²SCAN the bound on the hole's barrier holds only on this straight line. Two parabolas with the mean relaxation energy would cross at under half that height, so a bent path may be far lower."]}, "run_times": ["HSE06 relaxation and search for lower electronic states in our DFT code, 4 runs (171 atoms): 24 to 52 s each on one H200.", "HSE06 in our DFT code: both charges' relaxations, the points of both curves, and the searches for lower electronic states, 3 runs (81 to 341 atoms): 130 to 892 s each on one H200.", "HSE06 relaxation of the perfect supercell, and band edges in the primitive cell, in our DFT code, 3 runs (80 to 340 atoms): 13 to 27 s each on one H200.", "HSE06 electron–phonon couplings with the band edges in our DFT code, 2 runs (171 to 341 atoms): 119 to 572 s each on one H200.", "DD-r²SCAN in our DFT code: both charges' relaxations, the points of both curves, and the searches for lower electronic states (171 atoms): 365 s on one H200.", "DD-r²SCAN relaxation of the perfect supercell, and band edges in the primitive cell, in our DFT code (170 atoms): 17 s on one H200.", "HISS in our DFT code: both charges' relaxations, the points of both curves, and the searches for lower electronic states (171 atoms): 415 s on one H200.", "HISS relaxation of the perfect supercell, and band edges in the primitive cell, in our DFT code (170 atoms): 51 s on one H200.", "r²SCAN in our DFT code: both charges' relaxations, the points of both curves, and the searches for lower electronic states (171 atoms): 1,371 s on 32 vCPUs (AMD EPYC).", "r²SCAN relaxation of the perfect supercell, and band edges in the primitive cell, in our DFT code (170 atoms): 20 s on 32 vCPUs (AMD EPYC).", "HSE06 search for the two states' crossing in all coordinates, in our DFT code (171 atoms): 919 s on one H200.", "two points in the RPA on HSE06's orbitals in our DFT code, in the small cell, 2 runs (81 atoms): 113 to 227 s each on one H200."]}